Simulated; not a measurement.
{"material": "amorphous Al₅₇B₃₅Si₈ oxide", "family": "silicate glasses and oxynitrides", "design": {"base": "Al", "second": "Si", "second_percent": 8, "third": "B", "third_percent": 35, "fourth": null, "fourth_percent": 0, "nitrogen": 0}, "nominal_atomic_percent": {"Al": 22.44, "B": 13.78, "O": 60.63, "Si": 3.15}, "method": "The learned potential PET-MAD-S 1.6 cooled 6 melts of about 100 atoms (starting temperature 3400 to 3900 K) at 92 to 110 K/ps, with its pressure corrected to DFT's, to 45% of their starting temperature, and then to 300 K in a few ps. r²SCAN+rVV10 then relaxed each glass's atoms and volume at 0 K. Springs kept the hot anions from pairing. So fast a quench leaves more disorder than a real glass has, and the composition may really crystallise or unmix. VASP then calculated the cells in r²SCAN+rVV10 at one k-point, without spin. A cell counts as relaxed if no force is over 0.15 eV/Å. A learned potential proposes how the ions follow a strain or a field, and directions in which it slides are pinned. That can leave one cell's modulus a fifth too high. The moduli are Voigt's averages, an upper bound. Neighbours are counted within 1.32 times the cation's usual distance to its three nearest anions, and their means are over the cations. The mean bond length averages each kind of bond's median. The formation energy is from the elements' crystals and molecules, whose runs had their own cutoff and k-meshes, with no correction. The electrons' responses are plain r²SCAN's. The spectrum is of independent electrons on a finer mesh, with the empty bands raised by HSE06's shift. Tauc's line is fitted where α is 30,000 to 200,000 per cm, and no gap is given where it ends well below the cells' lowest transitions. The index is at 633 nm, from ε∞ in a finite field, with that spectrum's dispersion.", "check_against_measurements": {"summary": "Against measurements on dense films and bulk glasses of oxides and oxynitrides, this method's mean error, and its root-mean-square error in a change, were: density 1% low and 5% (45 cases); Young's modulus 18% low and 21% (29 cases); index 1% high and 3% (34 cases); dielectric constant κ 3% low and 37% (76 cases); Tauc gap 13% low and 23% (31 cases, and 1 with no value). Over amorphous materials of all sorts, they were 1% high and 2% for 50 bond lengths, and 1% high and 13% for 53 coordination numbers. No formation energy or thermal conductivity was compared.", "properties": {"density": {"bar": "met", "least_change_taken_as_resolved": "12%"}, "Young's modulus": {"bar": "missed, with an error in a change of 21% (23% among films), against a bar of 11% and 64% for predicting no change", "least_change_taken_as_resolved": "26%"}, "refractive index": {"bar": "missed, with an error in a change of 4.1% among films, against a bar of 3.5% and 19% for predicting no change", "least_change_taken_as_resolved": "7%"}, "dielectric constant κ": {"bar": "missed, with an error in a change of 37% (45% among films), against a bar of 15% and 90% for predicting no change", "least_change_taken_as_resolved": "45%"}, "Tauc gap": {"bar": "missed, with an error in a change of 23%, against a bar of 9% and 39% for predicting no change", "least_change_taken_as_resolved": "26%"}, "mean bond length": {"bar": "missed, with an error in a change of 2.7% among films, against a bar of 2% and 22% for predicting no change", "least_change_taken_as_resolved": "4%"}, "mean coordination number": {"bar": "missed, with an error in a change of 13% (15% among films), against a bar of 10% and 69% for predicting no change", "least_change_taken_as_resolved": "17%"}}}, "density_g_per_cm3": {"mean": 2.72, "standard_error": 0.019, "cells": 6}, "youngs_modulus_gpa": {"mean": 108.617, "standard_error": 8.159, "cells": 5}, "refractive_index": {"mean": 1.603, "standard_error": 0.003, "cells": 4}, "static_dielectric_constant": {"mean": 6.569, "standard_error": 0.07, "cells": 4}, "tauc_gap_ev": {"mean": 6.6, "standard_error": 0.118, "cells": 4}, "mean_coordination": {"mean": 4.055, "standard_error": 0.032, "cells": 6}, "mean_bond_length_angstrom": {"mean": 1.684, "standard_error": 0.004, "cells": 6}, "formation_energy_ev_per_atom": {"mean": -2.932, "standard_error": 0.007, "cells": 6}, "reuss_lower_bound_on_youngs_modulus_gpa": 93.194, "neighbours": {"Al": {"O": {"number": 4.649, "median_distance_angstrom": 1.814}}, "B": {"O": {"number": 3.098, "median_distance_angstrom": 1.382}}, "O": {"Al": {"number": 1.721, "median_distance_angstrom": 1.814}, "B": {"number": 0.702, "median_distance_angstrom": 1.382}, "Si": {"number": 0.21, "median_distance_angstrom": 1.627}}, "Si": {"O": {"number": 4.0, "median_distance_angstrom": 1.627}}}, "spectrum": {"note": "Near and below the gap it includes the defect states that so fast a quench leaves.", "photon_energy_ev": [5.6, 6.1, 6.6, 7.1, 7.6, 8.1, 8.6, 9.1, 9.6], "epsilon_2": [0.0, 0.003, 0.029, 0.093, 0.199, 0.424, 0.679, 1.063, 1.509]}, "notes_on_the_results": {"remarks": ["Cell 5 gave no elastic constants. They came out unstable, which this method's noise can cause.", "HSE06's highest filled and lowest empty levels at Γ, which may be a defect's, lie 5.89, 5.99, 6.39, 6.20 eV apart in the cells. It puts the six levels on each side of the gap 1.18 eV further apart, on average, than r²SCAN does.", "Tauc's line is fitted to the cells' mean r²SCAN spectrum of independent electrons, raised by that much, where α is 30,000 to 200,000 cm⁻¹. α first reaches 10,000 cm⁻¹ at 6.90 eV and 100,000 cm⁻¹ at 8.20 eV.", "The cells' own indices are 1.595, 1.604, 1.603, 1.611, and those cells' mean density is 2.724 g/cm³."]}, "run_times": ["melt and quench on the learned potential PET-MAD-S 1.6 (with VASP's single points, to correct its pressure), 6 runs (99 to 102 atoms): 2,684 to 7,540 s each on 4 vCPUs (AMD EPYC, Intel Xeon).", "r²SCAN+rVV10 relaxation in VASP, 6 runs (99 to 102 atoms): 184 to 380 s each on 16 vCPUs (AMD EPYC, Intel Xeon).", "r²SCAN response to a field in VASP, 4 runs (99 atoms): 512 to 1,149 s each on 16 vCPUs (AMD EPYC).", "r²SCAN+rVV10 force constants in VASP, 4 runs (99 atoms): 500 to 594 s each on 16 vCPUs (AMD EPYC).", "r²SCAN+rVV10 elastic constants in VASP, 5 runs (99 to 102 atoms): 568 to 867 s each on 16 vCPUs (AMD EPYC, Intel Xeon).", "HSE06 levels in VASP, 4 runs (99 atoms): 97 to 140 s each on 16 vCPUs (AMD EPYC, Intel Xeon).", "r²SCAN optical spectrum in VASP, 4 runs (99 atoms): 216 to 522 s each on 16 vCPUs (AMD EPYC, Intel Xeon).", "r²SCAN+rVV10 elastic constants in VASP, with no result: 701 s on 16 vCPUs (AMD EPYC)."]}